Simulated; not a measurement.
{"formula": "NbCoSi", "space_group": "P4/nmm", "property": "relaxed structure and formation energy", "method": {"name": "r²SCAN", "program": "dft", "known_error": "On alloys and other crystals with few anions or none in our tests, it missed measured formation enthalpies by 0.05 eV per atom and volumes by 1.5% on average. Its competing phases and elements may have used any of our builds. Put on one zero, their energies agreed within 0.13 meV per atom in nine of ten, but about one magnetic run in fifty ended in another state."}, "notes": ["A learned potential took the relaxation's first steps, and DFT finished it. No distortion of lower symmetry was looked for, except any that an order of spins or orbitals brings, so the crystal may be unstable against one.", "The hull is built from a list of measured and predicted phases of these elements, in the same method. Most of those were relaxed by a learned potential and then loosely by DFT, which in a few left the potential's cell as it was.", "In our tests the cohesive energies of 22 transition metals missed by 0.4 eV per atom on average, and a compound carries its elements' errors in proportion.", "The states at the Fermi level are averaged over about 0.1 eV.", "The formation energy is relative to bcc Nb, ferromagnetic fcc Co (lower in r²SCAN than its usual form) and diamond Si.", "r²SCAN puts the magnetic metals Cr, Fe and Co too low in energy beside many of their compounds, so one that has been made can seem unstable, most of all where that element is among its competing phases. In our tests, the formation energies of CoSb, Co₂P, Zr₂Co, HfCo₂, FeGe, FeSi and Cr₃Si lay about 0.1 to 0.2 eV per atom above measured ones, but those of Pt's alloys with Cr or Fe (CrPt₃, FePt, FePt₃ and Fe₃Pt) lay about as far below."], "structure": {"origin_choice": 2, "cell": {"a": 3.596, "c": 6.198}, "sites": [["Nb", "2c", 0.25, 0.25, 0.3411], ["Co", "2a", 0.75, 0.25, 0], ["Si", "2c", 0.25, 0.25, 0.7728]], "relaxed_in": "r²SCAN", "before_relaxation": {"source": "a calculated one from the Alexandria database", "space_group": "P4/nmm", "origin_choice": 2, "cell": {"a": 3.622, "c": 6.241}, "sites": [["Nb", "2c", 0.25, 0.25, 0.3411], ["Co", "2a", 0.75, 0.25, 0], ["Si", "2c", 0.25, 0.25, 0.7706]]}}, "values": {"formation_energy_eV_per_atom": -0.645, "energy_above_hull_meV_per_atom": 45, "cohesive_energy_eV_per_atom": 5.92, "band_gap_eV": 0.0, "states_at_fermi_level_per_eV_per_atom": 0.42, "unenhanced_sommerfeld_coefficient_mJ_per_K2_per_mol_of_atoms": 0.98, "density_g_per_cm3": 7.46, "volume_Å3_per_atom": 13.36, "magnetic_order": "none", "dimensions_of_bonding": 3, "is_polar": false, "nearest_neighbours_Å": {"Co–Si": 2.28, "Nb–Si": 2.64}, "neighbours": {"Nb": "5 Si (4 at 2.64 and 1 at 2.68 Å), 4 Co at 2.78 Å and 4 Nb at 3.22 Å", "Co": "4 Si at 2.28 Å, 4 Co at 2.54 Å and 4 Nb at 2.78 Å [cuboctahedron]", "Si": "4 Co at 2.28 Å and 5 Nb (4 at 2.64 and 1 at 2.68 Å)"}, "shortest_distances_of_other_pairs_Å": {"Si–Si": 3.6}, "lowest_mixture_of_other_formulas": [{"formula": "Nb2CoSi2", "space_group": "Immm", "share_of_atoms": 0.532, "formation_energy_eV_per_atom": -0.686, "structure_is_by_analogy": true}, {"formula": "Nb6Co16Si7", "space_group": "Fm-3m", "share_of_atoms": 0.411, "formation_energy_eV_per_atom": -0.468, "structure_is_from": "the Materials Project"}, {"formula": "Nb5Si3", "space_group": "I4/mcm", "share_of_atoms": 0.057, "formation_energy_eV_per_atom": -0.738, "structure_is_from": "the Materials Project"}], "energy_above_that_mixture_meV_per_atom": -46}, "notes_on_the_results": {"notes": ["The crystal lies 45 meV per atom above another structure of this formula, one from the Materials Project in space group Pnma. That structure has a formation energy of −0.690 eV per atom and 13.2 Å³ per atom, and is listed with 12 atoms in its primitive cell. On its own mesh of k-points, that structure's gap is zero in r²SCAN. The Materials Project or the COD lists a sample in that space group.", "No lower state came from starting with parallel or opposed spins."]}, "run_times": {"relaxation_and_ground_state": ["The learned potential PET-OMat, first guess at the structure, which DFT may not use (6 atoms): 15 s on 4 vCPUs (AMD EPYC).", "r²SCAN single point, 12 runs: from 6 s (6 atoms, 500 k-points, light settings) to 27 s (12 atoms, 192 k-points, spin-polarised, light settings) on 4 vCPUs (Intel Xeon), summing to 2.6 min.", "r²SCAN single point (12 atoms, 250 k-points, spin-polarised, light settings): 22 s on 16 vCPUs (Intel Xeon).", "r²SCAN relaxation (6 atoms, 486 k-points, 6 steps): 15 s on 4 vCPUs (Intel Xeon).", "r²SCAN single point with band energies (6 atoms, 576 k-points, bands at 260 k-points): 20 s on 4 vCPUs (Intel Xeon).", "Together these used 20 vCPU-minutes."]}}